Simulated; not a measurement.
{"formula": "C18H20CdN6O8", "space_group": "P-1", "property": "spin–orbit splittings at the band edges", "method": {"name": "r²SCAN with spin–orbit coupling", "program": "dft", "known_error": "In our tests on 11 semiconductors with no atom heavier than tellurium, r²SCAN's split-off energies were typically 5% under the measured ones (in Carrier and Wei, arXiv:cond-mat/0403409), while its gaps are usually too narrow, and its spin splittings have had only one test against measurement (Sakano et al., arXiv:1205.3005)."}, "notes": ["The bands, and so the gap, were made self-consistent with spin–orbit coupling, with no atom moved.", "The crystal has an inversion, which with time reversal keeps every level twofold, so no band's spins are split.", "Coordinates of k are in the reciprocal axes of the conventional cell.", "The remaining notes are on the crystal's structure and ground state.", "In a crystal of molecules, the gap in r²SCAN+rVV10 was typically 35 to 45% narrower than by G₀W₀ in our tests."], "structure": {"cell": {"a": 5.802, "b": 6.837, "c": 12.226, "alpha": 82.02, "beta": 88.47, "gamma": 77.01}, "sites": [["Cd", "1a", 0, 0, 0], ["C", "2i", 0.0063, 0.2233, 0.5306], ["C", "2i", 0.0338, 0.8525, 0.266], ["C", "2i", 0.0802, 0.3114, 0.3377], ["C", "2i", 0.1646, 0.2302, 0.4435], ["C", "2i", 0.162, 0.6149, 0.6813], ["C", "2i", 0.236, 0.7124, 0.4877], ["C", "2i", 0.2682, 0.5271, 0.793], ["C", "2i", 0.3164, 0.6303, 0.593], ["C", "2i", 0.3295, 0.0262, 0.7698], ["O", "2i", 0.1387, 0.5392, 0.8778], ["O", "2i", 0.2311, 0.1846, 0.0745], ["O", "2i", 0.3386, 0.7313, 0.0143], ["O", "2i", 0.4869, 0.4477, 0.7959], ["N", "2i", 0.0903, 0.1495, 0.6394], ["N", "2i", 0.1128, 0.0694, 0.8179], ["N", "2i", 0.3241, 0.073, 0.6618], ["H", "2i", 0.1138, 0.3035, 0.0947], ["H", "2i", 0.2045, 0.3199, 0.2703], ["H", "2i", 0.2219, 0.7924, 0.2602], ["H", "2i", 0.3562, 0.2342, 0.0319], ["H", "2i", 0.2861, 0.6342, 0.9734], ["H", "2i", 0.3513, 0.1696, 0.4586], ["H", "2i", 0.3613, 0.7296, 0.4218], ["H", "2i", 0.4007, 0.6558, 0.0885], ["H", "2i", 0.4916, 0.9596, 0.8155], ["H", "2i", 0.5034, 0.5788, 0.6094]], "relaxed_in": "r²SCAN+rVV10", "starting_structure": "a measured one from the Crystallography Open Database"}, "values": {"r²SCAN_gap_without_the_coupling_eV": 3.3, "r²SCAN_gap_with_the_coupling_eV": 3.3, "valence_top_at": "zone-boundary point k = (0.5, 0, 0)", "conduction_bottom_at": "near k = (0.37, 0.27, −0.37)", "valence_spin_splitting_meV": 0, "valence_spin_splitting_coefficient_α_eV_Å": 0, "conduction_spin_splitting_meV": 0, "conduction_spin_splitting_coefficient_α_eV_Å": 0}, "ground_state": {"method": "r²SCAN+rVV10", "program": "dft", "energy_above_hull_meV_per_atom": 181, "magnetic_order": "none"}, "notes_on_the_results": {"notes": ["Without the coupling, neither edge is a threefold level that lies clear of the other bands, so no split-off energy is given.", "The remaining notes are on the crystal's structure and ground state.", "Its volume ends 8% smaller than in the measured structure from which it began. The calculation leaves out thermal and zero-point expansion."]}, "run_times": {"this_property": ["r²SCAN single point, 2 runs (53 atoms): 7 s (24 k-points) and 13 s (100 k-points) on 16 vCPUs (AMD EPYC).", "r²SCAN single point with band energies, 3 runs (53 atoms, 24 k-points): from 8 s (bands at 15 k-points) to 13 s (bands at 114 k-points) on 16 vCPUs (AMD EPYC), summing to 30 s.", "r²SCAN+SOC single point with band energies (53 atoms, 24 k-points, with a search for the band edges over many further k-points): 21 s on 16 vCPUs (Intel Xeon).", "Together these used 19 vCPU-minutes."]}}